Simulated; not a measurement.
{"formula": "Ba3MgIn3", "space_group": "C2/m", "property": "Bader charges", "method": {"name": "r²SCAN, with Bader's analysis of the density", "program": "our DFT code", "known_error": "In our tests on over 100 crystals, our DFT code's and VASP's mean charges of an element differed by 0.01 e in the median, and by about 0.3 e at most, in perchlorates, where our DFT code's match a calculation with all the electrons."}, "notes": ["Sites are numbered by element in the order of the structure's list, and are given only where an element's atoms differ by 0.05 e or more.", "A Bader charge is not an oxidation state: in a salt it's usually smaller, and in an alloy it also counts how the atoms share the space.", "Our own script averages the atoms' charges, and gives any maximum of the density on a bond between two like atoms of a non-metal or metalloid to those atoms.", "Electrons between the atoms, as in an electride, count as an atom's unless the density has a maximum there."], "values": {"mean_charges_e": {"Ba": 1.13, "Mg": 1.04, "In": -1.48}, "charges_of_unlike_sites_e": {"In1": -1.71, "In2": -1.58, "In3": -1.14}, "mean_basin_volumes_Å3": {"Ba": 34.2, "Mg": 14.5, "In": 49.9}}, "structure": {"cell": {"a": 12.359, "b": 5.346, "c": 17.135, "beta": 109.38}, "sites": [["Ba", "4i", 0.0239, 0, 0.2671], ["Ba", "4i", 0.1817, 0, 0.575], ["Ba", "4i", 0.3427, 0, 0.8824], ["Mg", "4i", 0.34, 0, 0.0954], ["In", "4i", 0.0883, 0, 0.9598], ["In", "4i", 0.3221, 0, 0.2683], ["In", "4i", 0.4805, 0, 0.5803]], "relaxed_in": "r²SCAN", "starting_structure": "a calculated one from the Alexandria database"}, "ground_state": {"method": "r²SCAN", "program": "our DFT code", "energy_above_hull_meV_per_atom": 41, "magnetic_order": "none"}, "run_times": {"this_property": ["Our DFT code, r²SCAN single point with Bader charges (14 atoms, 189 k-points, spin-polarised): 1.9 min on 16 vCPUs (AMD EPYC)."]}}